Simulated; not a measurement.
{"material": "P4/mmm Ba₂Nb₅O₉(001) on Fm-3m Ca(100)", "family": "joints between two conductors", "design": {"substrate": "Ca", "film": "Ba2Nb5O9", "fit": 1}, "method": "One abrupt interface between two stoichiometric slabs in vacuum, at 0 K, with the film strained to the substrate. Indices are on the axes of each space group's standard setting. Each crystal was relaxed beforehand in r²SCAN+rVV10 in VASP. The learned potential PET-MAD ranked its faces and endings, and with D3 chose the arrangement, and but for magnetic metals and some other magnets set the film's thinning and inner displacements and each slab's far face, which DFT holds as they are. r²SCAN+rVV10 in our DFT code (PAW, 480 eV, dipole correction) relaxed up to 6 Å on each side of the interface, and the same atoms of each slab alone, for up to three pairs of endings. The values are those of the pair with the highest work of separation less the cost of its two cuts, which is the potential's less what the bare slabs gain in DFT.", "check_against_measurements": {"summary": "The works were compared with published values for 30 pairs. The 6 pairs of solid elements, whose values rest on estimated surface energies, were 0.27 J/m² off (root mean square), but the 24 of a metal on a carbide, nitride or boride, mostly measured as liquid drops and then raised by 28% (the median by which the solid metals' calculated surface energies exceed their liquids' measured surface tensions), were 1.3 J/m² too high on average, and their differences hardly beat predicting none (1.15 against 1.26 J/m²). The work functions of 41 faces, nearly all of elements, were 0.31 eV off, and 0.11 eV too low on average. Works between other compounds, and the distance, are unchecked. About a fifth of the library was added after this comparison: most of its magnets, ordered alloys and semimetals, every crystal of over 24 atoms, and those with Pr, Nd or a noble gas.", "properties": {"work of separation": {"bar": "missed, with an error in a change of 1.18 J/m², against a bar of 0.45 and 1.44 for predicting no change", "least_change_taken_as_resolved": "1.45 J/m²"}, "contact potential": {"bar": "missed, with an error in a change of 0.41 eV, against a bar of 0.30 and 0.82 for predicting no change", "least_change_taken_as_resolved": "0.45 eV"}}}, "warnings": ["Nothing tests how far the two crystals would react in time, or whether this interface could be grown. Other faces, endings or oxygen contents can give very different values."], "caution": "Some of these results are doubtful; see the notes after them.", "substrate": {"formula": "Ca", "space_group": "Fm-3m", "lattice_lengths_A": [5.555, 5.555, 5.555], "face": "(100)", "cells_in_the_ending": 1, "outer_planes_before_relaxing": "Ca, Ca at 2.8 Å", "bare_work_function_eV": 2.85}, "film": {"formula": "Ba2Nb5O9", "space_group": "P4/mmm", "lattice_lengths_A": [4.168, 4.168, 12.203], "face": "(001)", "cells_in_the_ending": 1, "outer_planes_before_relaxing": "NbO₂, Nb₂O at 2.1 Å", "on_the_relaxed_bare_face": "each element's outermost atom lies at a depth of 0.0 Å for O, 0.1 Å for Nb and 6.1 Å for Ba", "note": "The lattice lengths are the unstrained crystal's, and the bare levels the strained film's.", "bare_work_function_eV": 3.11}, "fit": "8 cells of Ba₂Nb₅O₉(001) on 9 of Ca(100), with [1-10] along [011], in 138.9 Å² and 173 atoms; the film is strained by +0.0% and +0.0% in the plane and +0.2% along its normal", "values": {"work_of_separation_J_per_m2": 1.59, "shortest_distance_across_A": 2.31, "contact_potential_eV": 0.26}, "standard_errors": {}, "definitions": {"work_of_separation_J_per_m2": "The energy to part the interface into two relaxed slabs, with the film still strained.", "shortest_distance_across_A": "The shortest distance between an atom of the substrate and one of the film.", "contact_potential_eV": "The film's work function less the substrate's, on the bare faces that join."}, "search": ["the learned potential PET-MAD, with D3's dispersion, relaxed 32 placings of 2 pairs of endings, and has a work of separation of 1.72 J/m² for this one", "Ba₂Nb₅O₉ ends, before relaxing and in one cell of its face, in NbO₂, Nb₂O at 2.1 Å"], "other_endings": ["in the same DFT with Ba₂Nb₅O₉ ending in BaO, NbO₂ at 2.1 Å, which ranks 1.14 J/m² behind: contact potential −0.87 eV and work of separation 0.45 J/m², with a bare work function of 1.98 eV for Ba₂Nb₅O₉ and O–Ca nearest across (its joined cell's furthest atom, of Ca, moved 0.94 Å)"], "bonding": "shortest distance across 2.31 Å (O–Ca, the film's atom first); contacts within 1.17 times their covalent radii and 0.7 Å of both atoms' shortest: O–Ca 14.4 per nm² at 2.31–2.48 Å, Nb–Ca 3.6 per nm² at 2.98–3.56 Å", "structure": {"cell_A": [[11.784, 0.0, 0.0], [0.0, 11.784, 0.0], [0.0, 0.0, 38.4]], "symbols": "Ca Ca Ca Ca Ca Ca Ca Ca Ca Ca Ca Ca Ca Ca Ca Ca Ca Ca Ca Ca Ca Ca Ca Ca Ca Ca Ca Ca Ca Ca Ca Ca Ca Ca Ca Ca Ca Ca Ca Ca Ca Ca Ca Ca Ca Ba O Nb O O O Ba O O Nb Nb Nb O Nb O O Ba O Nb O O O Ba O O Nb Nb Nb O Nb O O Ba O Nb O O O Ba O O Nb Nb Nb O Nb O O Ba O Nb O O O Ba O O Nb Nb Nb O Nb O O Ba O Nb O O O Ba O O Nb Nb Nb O Nb O O Ba O Nb O O O Ba O O Nb Nb Nb O Nb O O Ba O Nb O O O Ba O O Nb Nb Nb O Nb O O Ba O Nb O O O Ba O O Nb Nb Nb O Nb O O", "substrate_atoms": 45, "positions_from_the_learned_potential_A": [[11.78, 11.78, 7.49], [1.96, 1.96, 10.17], [0.0, 0.0, 12.93], [2.1, 1.84, 15.62], [0.0, 0.93, 19.42], [11.78, 3.92, 7.49], [1.96, 5.89, 10.17], [-0.0, 3.93, 12.93], [2.09, 6.03, 15.63], [0.0, 3.93, 17.36], [11.78, 7.85, 7.49], [1.96, 9.82, 10.17], [-0.0, 7.86, 12.93], [1.88, 9.83, 15.76], [0.0, 6.93, 19.42], [3.93, 11.78, 7.49], [5.89, 1.96, 10.17], [3.93, -0.0, 12.93], [5.9, 2.05, 15.75], [4.11, 11.64, 18.35], [3.93, 3.92, 7.49], [5.89, 5.89, 10.17], [3.93, 3.93, 12.93], [5.88, 5.81, 15.75], [3.0, 3.93, 19.42], [3.93, 7.85, 7.49], [5.89, 9.82, 10.17], [3.93, 7.86, 12.93], [5.89, 9.83, 15.61], [4.09, 8.04, 18.35], [7.85, 11.78, 7.49], [9.82, 1.96, 10.17], [7.86, -0.0, 12.93], [9.7, 1.83, 15.63], [7.7, 11.61, 18.35], [7.85, 3.92, 7.49], [9.82, 5.89, 10.17], [7.86, 3.93, 12.93], [9.68, 6.02, 15.63], [8.78, 3.93, 19.43], [7.85, 7.85, 7.49], [9.82, 9.82, 10.17], [7.86, 7.86, 12.93], [9.9, 9.81, 15.75], [7.68, 8.01, 18.34], [5.9, 0.98, 30.78], [5.88, 9.81, 30.91], [5.89, 9.81, 28.94], [7.36, 11.28, 28.95], [4.42, 11.29, 28.95], [5.89, 9.81, 26.96], [5.89, 0.98, 26.81], [7.36, 11.28, 24.9], [4.42, 11.29, 24.9], [5.89, 9.82, 24.77], [7.36, 11.28, 22.75], [4.43, 11.28, 22.75], [5.89, 0.97, 22.84], [5.9, 9.82, 20.7], [7.39, 11.31, 20.62], [4.4, 11.32, 20.62], [0.01, 0.98, 30.78], [11.78, 9.81, 30.91], [0.0, 9.81, 28.94], [1.47, 11.28, 28.95], [10.31, 11.29, 28.95], [11.78, 9.81, 26.96], [0.0, 0.98, 26.81], [1.47, 11.29, 24.92], [10.31, 11.29, 24.93], [0.0, 9.82, 24.8], [1.48, 11.28, 22.8], [10.31, 11.27, 22.8], [11.78, 0.97, 22.84], [0.0, 9.82, 20.87], [1.41, 11.35, 20.67], [10.37, 11.35, 20.67], [2.95, 9.82, 30.78], [2.94, 6.86, 30.91], [2.95, 6.87, 28.94], [4.42, 8.34, 28.95], [1.47, 8.34, 28.95], [2.94, 6.86, 26.96], [2.95, 9.82, 26.81], [4.42, 8.35, 24.9], [1.47, 8.34, 24.93], [2.95, 6.88, 24.8], [4.43, 8.35, 22.75], [1.48, 8.35, 22.8], [2.95, 9.81, 22.84], [2.93, 6.85, 20.87], [4.4, 8.32, 20.62], [1.42, 8.29, 20.67], [5.9, 6.87, 30.78], [5.88, 3.91, 30.91], [5.89, 3.92, 28.94], [7.36, 5.39, 28.95], [4.42, 5.4, 28.95], [5.89, 3.92, 26.96], [5.89, 6.87, 26.81], [7.37, 5.4, 24.93], [4.42, 5.4, 24.93], [5.89, 3.92, 24.8], [7.35, 5.4, 22.8], [4.44, 5.4, 22.8], [5.89, 6.88, 22.85], [5.89, 3.93, 20.87], [7.42, 5.35, 20.67], [4.37, 5.35, 20.67], [8.85, 9.82, 30.78], [8.83, 6.86, 30.91], [8.84, 6.87, 28.94], [10.31, 8.34, 28.95], [7.37, 8.34, 28.95], [8.83, 6.86, 26.96], [8.84, 9.82, 26.81], [10.31, 8.34, 24.93], [7.36, 8.35, 24.9], [8.83, 6.88, 24.8], [10.31, 8.36, 22.8], [7.36, 8.35, 22.75], [8.83, 9.81, 22.85], [8.87, 6.85, 20.87], [10.37, 8.29, 20.67], [7.39, 8.33, 20.62], [0.01, 6.87, 30.78], [11.78, 3.91, 30.91], [0.0, 3.92, 28.94], [1.47, 5.39, 28.95], [10.31, 5.4, 28.95], [11.78, 3.92, 26.96], [0.0, 6.87, 26.81], [1.47, 5.4, 24.93], [10.31, 5.4, 24.93], [0.0, 3.92, 24.8], [1.48, 5.4, 22.83], [10.32, 5.39, 22.83], [11.78, 6.87, 22.84], [0.0, 3.93, 20.82], [1.47, 5.4, 20.65], [10.32, 5.39, 20.64], [2.95, 3.92, 30.78], [2.94, 0.97, 30.91], [2.95, 0.98, 28.94], [4.42, 2.45, 28.95], [1.47, 2.45, 28.95], [2.94, 0.97, 26.96], [2.95, 3.92, 26.81], [4.42, 2.45, 24.92], [1.48, 2.45, 24.93], [2.96, 0.97, 24.8], [4.44, 2.45, 22.8], [1.48, 2.44, 22.83], [2.95, 3.92, 22.83], [2.92, 1.01, 20.87], [4.36, 2.51, 20.67], [1.47, 2.46, 20.64], [8.85, 3.92, 30.78], [8.83, 0.97, 30.91], [8.84, 0.98, 28.94], [10.31, 2.45, 28.95], [7.37, 2.45, 28.95], [8.83, 0.97, 26.96], [8.84, 3.92, 26.81], [10.31, 2.45, 24.93], [7.37, 2.45, 24.93], [8.83, 0.97, 24.8], [10.31, 2.45, 22.83], [7.36, 2.44, 22.8], [8.83, 3.92, 22.83], [8.87, 1.01, 20.87], [10.32, 2.46, 20.64], [7.42, 2.51, 20.67]], "relaxed_positions_A": [[11.78, 11.78, 7.49], [1.96, 1.96, 10.17], [0.0, 0.0, 12.93], [2.14, 1.82, 15.64], [0.0, 0.95, 19.38], [11.78, 3.92, 7.49], [1.96, 5.89, 10.17], [0.0, 3.93, 12.93], [2.11, 6.06, 15.64], [0.0, 3.93, 17.27], [11.78, 7.85, 7.49], [1.96, 9.82, 10.17], [0.0, 7.86, 12.93], [1.87, 9.84, 15.74], [0.0, 6.91, 19.38], [3.93, 11.78, 7.49], [5.89, 1.96, 10.17], [3.93, 0.0, 12.93], [5.92, 2.06, 15.74], [4.14, 11.65, 18.34], [3.93, 3.92, 7.49], [5.89, 5.89, 10.17], [3.93, 3.93, 12.93], [5.87, 5.8, 15.74], [2.98, 3.93, 19.38], [3.93, 7.85, 7.49], [5.89, 9.82, 10.17], [3.93, 7.86, 12.93], [5.89, 9.82, 15.61], [4.07, 8.06, 18.34], [7.85, 11.78, 7.49], [9.82, 1.96, 10.17], [7.86, 0.0, 12.93], [9.68, 1.79, 15.64], [7.72, 11.58, 18.34], [7.85, 3.92, 7.49], [9.82, 5.89, 10.17], [7.86, 3.93, 12.93], [9.65, 6.04, 15.64], [8.81, 3.93, 19.38], [7.85, 7.85, 7.49], [9.82, 9.82, 10.17], [7.86, 7.86, 12.93], [9.91, 9.8, 15.74], [7.65, 7.99, 18.34], [5.9, 0.98, 30.76], [5.89, 9.81, 30.89], [5.89, 9.82, 28.91], [7.36, 11.29, 28.93], [4.42, 11.29, 28.93], [5.89, 9.81, 26.94], [5.9, 0.98, 26.79], [7.36, 11.28, 24.87], [4.43, 11.28, 24.87], [5.89, 9.82, 24.76], [7.36, 11.29, 22.74], [4.42, 11.29, 22.74], [5.89, 0.98, 22.77], [5.89, 9.82, 20.69], [7.38, 11.31, 20.62], [4.41, 11.31, 20.62], [0.01, 0.98, 30.76], [11.78, 9.81, 30.89], [0.0, 9.82, 28.91], [1.47, 11.29, 28.93], [10.31, 11.29, 28.93], [11.78, 9.81, 26.94], [0.0, 0.98, 26.79], [1.48, 11.29, 24.9], [10.31, 11.29, 24.9], [0.0, 9.82, 24.79], [1.47, 11.28, 22.79], [10.31, 11.28, 22.79], [11.79, 0.98, 22.8], [0.0, 9.82, 20.81], [1.41, 11.36, 20.69], [10.38, 11.36, 20.69], [2.96, 9.82, 30.76], [2.94, 6.86, 30.89], [2.95, 6.87, 28.91], [4.42, 8.34, 28.93], [1.48, 8.35, 28.93], [2.94, 6.87, 26.94], [2.95, 9.82, 26.79], [4.43, 8.35, 24.87], [1.48, 8.35, 24.9], [2.96, 6.88, 24.78], [4.42, 8.35, 22.74], [1.47, 8.36, 22.79], [2.95, 9.82, 22.77], [2.93, 6.85, 20.83], [4.4, 8.33, 20.62], [1.41, 8.28, 20.68], [5.9, 6.88, 30.76], [5.89, 3.92, 30.89], [5.89, 3.93, 28.91], [7.36, 5.4, 28.93], [4.42, 5.4, 28.93], [5.89, 3.92, 26.94], [5.9, 6.87, 26.79], [7.36, 5.4, 24.9], [4.42, 5.4, 24.9], [5.89, 3.93, 24.79], [7.35, 5.4, 22.79], [4.43, 5.4, 22.79], [5.89, 6.88, 22.77], [5.89, 3.93, 20.81], [7.43, 5.33, 20.69], [4.35, 5.33, 20.69], [8.85, 9.82, 30.76], [8.83, 6.86, 30.89], [8.84, 6.87, 28.91], [10.31, 8.34, 28.93], [7.37, 8.35, 28.93], [8.84, 6.87, 26.94], [8.84, 9.82, 26.79], [10.31, 8.35, 24.9], [7.36, 8.35, 24.87], [8.83, 6.88, 24.78], [10.31, 8.36, 22.79], [7.36, 8.35, 22.74], [8.84, 9.82, 22.77], [8.86, 6.86, 20.83], [10.38, 8.28, 20.69], [7.38, 8.33, 20.62], [0.01, 6.88, 30.76], [11.78, 3.92, 30.89], [0.0, 3.93, 28.91], [1.47, 5.4, 28.93], [10.31, 5.4, 28.93], [11.78, 3.92, 26.94], [0.0, 6.87, 26.79], [1.48, 5.4, 24.93], [10.31, 5.4, 24.93], [0.0, 3.93, 24.81], [1.47, 5.39, 22.84], [10.32, 5.39, 22.84], [11.79, 6.87, 22.8], [0.0, 3.93, 20.83], [1.47, 5.39, 20.69], [10.32, 5.39, 20.69], [2.96, 3.93, 30.76], [2.94, 0.97, 30.89], [2.95, 0.98, 28.91], [4.42, 2.45, 28.93], [1.48, 2.45, 28.93], [2.94, 0.98, 26.94], [2.95, 3.93, 26.79], [4.42, 2.45, 24.9], [1.48, 2.45, 24.93], [2.96, 0.97, 24.78], [4.43, 2.45, 22.79], [1.47, 2.46, 22.84], [2.95, 3.93, 22.8], [2.93, 0.99, 20.83], [4.35, 2.52, 20.69], [1.47, 2.46, 20.69], [8.85, 3.93, 30.76], [8.83, 0.97, 30.89], [8.84, 0.98, 28.91], [10.31, 2.45, 28.93], [7.37, 2.45, 28.93], [8.84, 0.98, 26.94], [8.84, 3.93, 26.79], [10.31, 2.45, 24.93], [7.36, 2.45, 24.9], [8.83, 0.97, 24.78], [10.32, 2.46, 22.84], [7.35, 2.45, 22.79], [8.84, 3.93, 22.8], [8.85, 1.0, 20.83], [10.32, 2.46, 20.69], [7.43, 2.52, 20.69]], "largest_force_eV_per_A": 0.077}, "notes_on_the_results": {"warnings": ["The joined cell has rearranged, moving an atom of Ca in Ca by 1.3 Å, and another search could end elsewhere."]}, "run_times": ["structure search with the learned potential PET-MAD and D3 (173 atoms): 296 s on 16 vCPUs (AMD EPYC).", "r²SCAN+rVV10 relaxation of a slab in our DFT code, 4 runs (45 to 173 atoms): 47 to 3,861 s each on 16 vCPUs (AMD EPYC).", "r²SCAN+rVV10 single point of a slab in our DFT code (173 atoms): 1,468 s on 60 vCPUs (Intel Xeon).", "r²SCAN+rVV10 single point of a slab in our DFT code, 3 runs (45 to 128 atoms): 100 to 1,356 s each on 16 vCPUs (AMD EPYC).", "r²SCAN+rVV10 relaxation of a slab in our DFT code (173 atoms): 547 s on 16 vCPUs (AMD EPYC).", "r²SCAN+rVV10 single point of a slab in our DFT code (173 atoms): 242 s on 60 vCPUs (AMD EPYC)."]}